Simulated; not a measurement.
{"film": "Mo", "face": "Mo(110)", "precursor": "MoBr4", "co_reactants": ["O2", "NH3"], "about": "A calculated cycle of thermal atomic layer deposition (ALD), in growth on one face of the film itself, so it says nothing of nucleation on another material. Its values are calculated, and use a measurement only where they say so. The precursor and the process may never have been tried, and volatility wasn't calculated. * marks an adsorbed species, (g) a gas and (s) a solid. Formulas show which atoms are joined, and no multiple bonds.", "caveat": "In rev-vdW-DF2's tests of this slab with Cl, CO and an adatom, a finer k-mesh than the energies' moved an energy of adsorption by up to 0.03 eV (1.5%), a wider cell (where the site was the same) by 0.02 eV (0.8%), and more held layers by 0.02 eV (0.9%), where the percentages are of those energies' mean size.", "series": ["Thermal ALD on Mo(110) with O2 and then NH3, in which the metal's precursor changes", "Thermal ALD on Mo(110) from MoBr4, in which the co-reactant changes", "Thermal ALD from MoBr4 and O2 and then NH3, in which the film or its face changes"], "conditions": "MoBr4 at 10 Pa for 2 s, then O2 at 100 Pa for 10 s, then NH3 at 100 Pa for 10 s, each followed by 5 s in vacuum.", "method": {"slab": "The slab was cut from the crystal at rev-vdW-DF2's lattice (a = 3.149 Å), and is 6.7 Å thick, with its lowest 50% of atoms held.", "dft": "Plane-wave PAW DFT in our DFT code. Each adsorbed fragment and each step was calculated alone on a slab about 11 to 14 Å wide. Learned potentials proposed poses and paths, and rev-vdW-DF2 gave the structures and the adsorbates' harmonic vibrations. r²SCAN+rVV10, optB88-vdW and RPBE are single points on those. optB88-vdW is close kin to rev-vdW-DF2, so their agreement shows little. RPBE has no dispersion, and can leave a molecule unbound on those structures, which acts as a false barrier to its landing, so its kinetics means little for bulky precursors.", "network": "The steps were listed by rule: the loss of each ligand, the scissions of small fragments, chosen transfers of H and of ligands, and the ways to volatile products. A step outside that list may be faster. A metal complex or silane that any of our cycles doses is taken only in the pose in which it lands, even where a step makes it on the face. Some have a form that is lower by 0.2 to about 2 eV, so such a step can be far too slow.", "rates": "Harmonic transition-state theory, on the adsorbates' own modes less a saddle's lowest, with those under 50 cm⁻¹ raised to that, and ideal gases with their full entropy. There's no tunnelling, and equivalent paths count once. Diffusion and a molecule's landing in its adsorbed state are assumed to have no barrier. An atom joins or leaves a solid, with no barrier, as a bare adatom. On a flat face a lone one usually lies well above the solid, so the last ligand may leave more easily at a real step or island. A metal atom can also do so with one of the face's O, as at a kink, and in a further run with one halogen. Either can give etching, which may or may not be real. Where DFT's layers of a compound film's own elements, or of Al or Zn, gather into islands, atoms also pass straight between those and the solids, which can speed etching as well as growth, though a step's values are a lone adatom's. Other atoms first have to leave theirs.", "simulation": "Our own mean-field rate equations, with 15 sites a nm² and nothing fitted to measurements, ran from the clean face for up to 100 cycles. Residues can go on building up for thousands, so even a growth that isn't marked as still changing may later fall, or stop. By-products never return, one with a metal, Si or B but no C or H leaves no faster than its vapour pressure in that functional allows (where it isn't also a reactant, and the calculated solids and 100 Pa of O2 can make it up; RPBE's is often many powers of ten above the others', and can give false etching), and the face keeps its structure. In a cycle, residues stay on top and block the face, and a solid that their chemical potentials favour is only noted. The precursor was also run by itself, on the steps that all its cycles on this face share, and once more with its metal's carbides, nitrides, oxides and phosphides free to grow and one atomic layer of the film within reach. Any carbon of its own can also become graphite, with no barrier, in a third such run, and in no other. In those three its own O, and its N except on a nitride, are crowded as its other fragments are. No other solid has a surface of its own, so the model can miss the growth of an oxide that ends a real window. The cycles ended sooner only where they repeated exactly, or were very slow to integrate. Any others are marked as still changing if their deposit varied by over 5% plus 0.005 atoms a nm² in the last 30, unless they swing. A swing's mean can depend on the time steps. Bare foreign adatoms that are under 1e-20 a site name no solid, unless the face also holds islands of them, or bare carbon chains.", "crowding": "A fragment's binding weakens as in DFT's layers of it, or of one with the same two or more atoms other than H, and steeply beyond the densest, which a small cell can make too sharp for a large ligand. Any other, and NH3, is raised by the layer's spreading pressure times its van der Waals footprint, and if it's volatile by at most its binding. Any attraction in DFT's layers is left out, unless single atoms gather into islands. A gas with a calculated vapour pressure counts as volatile above 1e-4 Pa, a sharp switch that can itself start or stop the growth. Only this cycle's own layers lend their curves, so another cycle on this face may crowd the same fragment differently. A molecule that may lie on top of the layer takes almost no room, so one that evaporates slowly can pile up past a layer. A metal complex's saddle is raised as its reactants are, and any other by the mean of its two sides. There are no hydrogen bonds between unlike species, so NH3 and H2O are hindered too much. In 5678 of our rev-vdW-DF2 calculations of a fragment or a saddle in a layer of another, made after this rule was chosen, the mean rise was 0.52 eV, and 0.80 eV by this rule, whose mean error was 0.50 eV (77% of the rises' mean size). 40% of those layers were of O, CO, Cl or F, and 75% on pure metals. A full layer can jam, since a step's products need their whole size in it, which can give a false lack of growth. Growth can be very sensitive to those sizes: making one residue 7% smaller cut one cycle's a hundredfold, and giving fragments that differ only in H their own sizes, in place of one, moved some onsets by over 200 K, in several functionals alike. The model also assumes that H crowds only H, that bare metal atoms crowd only each other, that a co-reactant's own O, N, halogen, Si, B, Al or Zn species crowd only each other (but for O beside a halide or oxide precursor), and that all the rest crowd each other. In DFT's layers those groups do crowd each other. The assumption stands in for a real layer's defects and for reactions on top of it, so the groups' amounts can add up to more than a real face holds. One further run has a single group."}, "checks_against_measurements": ["This model missed our pass mark against published processes (70% of each outcome right, and temperatures within 50 K, better than guessing their median and 75% in order). So did an earlier version, whose cases guided its changes. It ran at its own doses, on flat faces, and is fitted to no case, but wasn't built blind to any. Growth counted, self-limited or not, at any temperature that the paper tried, unless one foreign solid stayed favoured. The figures are rev-vdW-DF2's. Its new cases are too few for a pass. Of 6 processes that grew the metal, it grew it in 3, but all of those are just old cases with one more dose. In 6 that grew an oxide or a nitride, it grew no metal, but nothing else either. For 7 precursors, its temperatures of decomposition were a mean 219 K from the published ones (42% of the absolute temperature; +162 K with its sign), or 120 K (23%; +40 K) if their carbon can become graphite, against 85 K for guessing their median. Many of the published ones are only upper bounds, and one is disputed. On the old cases, which are no test of the changes, it grew the metal in 19 of the 24 that did (RPBE in 4, and rev-vdW-DF2 in 2 if every adsorbate crowds every other), and wrongly in 3 of the 11 that didn't. It was off by 78 K (16%; +58 K) in 18 lowest reported temperatures of growth, against 47 K for guessing, and by 267 K (50%; +255 K) in 8 of decomposition, or 126 K (24%; +37 K) with graphite, against 86 K. Temperatures outside 50 to 650 °C count as those ends, and without graphite 9 of the 15 precursors didn't decompose below 650 °C. Most of the processes that grew the metal burn the ligands of Ru, Rh or Ir, and none confirms the model's growth from a chloride, or of a silicide or an aluminide.", "Against the tabulated enthalpies of 26 whole reactions of 12 precursors (halides, carbonyls and RuO₄), for each molecule of precursor, the mean absolute error was 1.57 eV (47% of the mean size) in rev-vdW-DF2, 1.59 (47%) in r²SCAN+rVV10, 1.94 (57%) in optB88-vdW and 1.76 (52%) in RPBE. Every one was too far uphill in every method, so the methods' spread doesn't show this error. VASP repeated three of them in all but RPBE, and was a further 0.05 to 0.36 eV uphill (2% to 13% of the error). In rev-vdW-DF2, 93 differences between them of over 0.3 eV (5.1 on average) were 15% off, and 95% had the right sign. So rev-vdW-DF2 missed our pass mark (0.5 eV and 15%). For 3 that burn two precursors' ligands, the mean absolute error was 5.53 eV (8.9% of the mean size) in rev-vdW-DF2, 4.46 (7.1%) in r²SCAN+rVV10, 5.67 (9.1%) in optB88-vdW and 4.88 (7.8%) in RPBE. So rev-vdW-DF2 missed our pass mark (the same).", "Against 15 barriers of small molecules on Ru, Rh, Ir and NiAl, derived from measurements (three are those of functionals that match molecular beams, one of them RPBE), the mean absolute error was 0.41 eV (46% of the mean size) in rev-vdW-DF2, 0.50 (55%) in r²SCAN+rVV10, 0.35 (39%) in optB88-vdW and 0.16 (18%) in RPBE. On average rev-vdW-DF2 put the 7 from the gas 0.56 eV (77%) too low, the 5 splittings on the surface 0.29 eV (31%) too low and the 3 recombinations 0.28 eV (22%) too high. In rev-vdW-DF2, 29 differences between them of over 0.2 eV (0.87 on average) were 58% off, and 86% had the right sign. So rev-vdW-DF2 missed our pass mark (0.2 eV and 25%, with differences under 50% off and 85% right in sign). RPBE met it. Trends between faces are barely tested. No measured case had a halogen, a precursor or a large ligand, or was on Mo or a silicide.", "Against 9 binding energies of H, O and small molecules on Ru, Rh and Ir, derived from measurements, the mean absolute error was 0.33 eV (29% of the mean size) in rev-vdW-DF2, 0.49 (43%) in r²SCAN+rVV10, 0.33 (29%) in optB88-vdW and 0.29 (25%) in RPBE. In rev-vdW-DF2, all of them were too strong. RPBE's error is mostly that of NH₃ and two alkanes, which it binds too weakly or not at all. In rev-vdW-DF2, 7 differences between them of over 0.2 eV (0.61 on average) were 25% off, and 100% had the right sign. So rev-vdW-DF2 missed our pass mark (0.2 eV and 25%, with differences under 50% off and 85% right in sign). Trends between faces are barely tested. No measured case had a halogen, a precursor or a large ligand, or was on Mo or a compound."], "this_network": {"fragments": 34, "steps": {"with a saddle": 43, "with no saddle on their lowest proposed path": 4, "with an estimated top": 4, "dropped, since a fragment of theirs falls apart by itself": 2, "left out for want of a value": 1}, "layers": 9, "left_out": ["NH3* + Br* → NH2* + HBr*"]}, "how_steps_are_given": "Each functional's list is the reaction energy and the barrier (electronic, in eV), and log10 of the rate constant per second at 200, 300 and 400 °C. All are for the bare face, and count from reactants that lie apart, so crowding changes them. A rate is the constant times each reactant's coverage, and a landing's is for one site at its dose's pressure. The bonds and the prefactor are rev-vdW-DF2's, and the prefactor goes with the electronic barrier at 300 °C. The lists of fastest steps rank only scissions, chosen transfers and desorption, and not additions or most other reverse steps, which may be faster.", "cycle": {"simulation": "rev-vdW-DF2's at 400 °C", "outcome": "no growth of Mo, with solid MoO2 favoured", "route": "A closed route for one unit of film, which doesn't run at any useful rate. It's pieced together from the commonest steps in any of that simulation's cycles, with a preference for taking up a co-reactant and for ordinary by-products. On balance this route takes up no O2.", "net": {"reaction": "MoBr4(g) + 4/3 NH3(g) → Mo(s) + 2/3 N2(g) + 4 HBr(g)", "electronic energy, and free energy at 200, 300 and 400 °C with each gas at 1 bar, in eV": {"rev-vdW-DF2": [1.94, 0.16, -0.12, -0.4], "r²SCAN+rVV10": [2.55, 0.77, 0.49, 0.21], "optB88-vdW": [2.2, 0.41, 0.13, -0.14], "RPBE": [2.12, 0.33, 0.05, -0.22]}, "agreement": "The functionals disagree on the sign at 300 °C, where they differ by up to 0.61 eV, or 309% of its mean size.", "by_other_methods": {"about": "Enthalpy at 298 K, partly from measurement. The gases and the solid's free atoms are in each method, in Gaussians, with rev-vdW-DF2's vibrations. The atoms condense by their elements' measured enthalpies of sublimation (CRC Handbook, 2000), and a compound forms from its elements in rev-vdW-DF2. It has no spin–orbit coupling, whose lowering of a heavy atom would put deposition further downhill. No rate or simulation uses it. Against the tabulated enthalpies of 12 reductions of gaseous halides and oxides by H₂, the mean absolute error was 0.46 eV (20% of the mean size) in ωB97M-V, 0.55 (23%) in ωB97M(2) and 0.35 (15%) in CCSD(T). So ωB97M-V missed our pass mark (0.5 eV and 15%). On the 26 reactions by which the slabs' methods were checked, the mean absolute error was 0.72 eV (21% of the mean size) in ωB97M-V, 0.85 (25%) in ωB97M(2) and 0.32 (9.4%) in CCSD(T). On the 3 that burn ligands, the mean absolute error was 1.68 eV (2.7% of the mean size) in ωB97M-V, 1.68 (2.7%) in ωB97M(2) and 0.32 (2.1%) in CCSD(T) (on the 1 that gave a value). No scored case had Rh or Ir.", "enthalpy_at_25_°C_eV": {"CCSD(T)": 0.48, "ωB97M-V": 0.45, "ωB97M(2)": 0.83}}}, "doses": [{"dose": "MoBr4", "sum": "MoBr4(g) + 4 H* → Mo(s) + 4 HBr(g)", "steps": [{"step": "MoBr4(g) → MoBr4*", "rev-vdW-DF2": [-6.38, 0.0, 3.6, 3.6, 3.5], "r²SCAN+rVV10": [-6.63, 0.0, 3.6, 3.6, 3.5], "optB88-vdW": [-6.23, 0.0, 3.6, 3.6, 3.5], "RPBE": [-4.08, 0.0, 3.6, 3.6, 3.5]}, {"step": "MoBr4* → MoBr2* + 2 Br*, with no saddle by assumption", "note": "Many starts of MoBr4* fell apart as they relaxed on the learned potential PET-MAD, so the simulation lets it split and rejoin with no saddle, beside any path that has one. DFT didn't test that.", "reaction_energy_eV": {"rev-vdW-DF2": -0.76, "r²SCAN+rVV10": -0.69, "optB88-vdW": -0.8, "RPBE": -1.07}}, {"step": "MoBr2* → MoBr* + Br*", "rev-vdW-DF2": [-0.09, 0.23, 10.0, 10.5, 10.8], "r²SCAN+rVV10": [-0.15, 0.16, 10.8, 11.1, 11.3], "optB88-vdW": [-0.06, 0.29, 9.4, 9.9, 10.3], "RPBE": [-0.02, 0.43, 7.9, 8.7, 9.3], "bonds_at_the_saddle": "Mo–Br 3.33 Å", "log10_prefactor": 12.5}, {"step": "MoBr* → Mo* + Br*", "note": "Its lowest proposed path had no saddle. Any further barrier is the height of a pose on that path over the lowest one.", "rev-vdW-DF2": [-0.31, 0.0, 13.0, 13.1, 13.1], "r²SCAN+rVV10": [-0.32, 0.0, 13.0, 13.1, 13.1], "optB88-vdW": [-0.29, 0.0, 13.0, 13.1, 13.1], "RPBE": [-0.22, 0.0, 12.9, 12.8, 12.7], "log10_prefactor": 13.1}, {"step": "Mo* → Mo(s)", "reaction_energy_eV": {"rev-vdW-DF2": -1.12, "r²SCAN+rVV10": -1.18, "optB88-vdW": -1.03, "RPBE": -0.99}}, {"step": "HBr* → HBr(g)", "times": "4", "rev-vdW-DF2": [0.52, 0.52, 9.7, 10.5, 11.1], "r²SCAN+rVV10": [0.58, 0.58, 9.0, 9.9, 10.6], "optB88-vdW": [0.5, 0.5, 9.8, 10.6, 11.2], "RPBE": [-0.05, 0.0, 13.0, 13.1, 13.1], "log10_prefactor": 15.1}, {"step": "Br* + OH* → HBr* + O*", "times": "4", "rev-vdW-DF2": [1.44, 1.46, -1.4, 1.1, 2.9], "r²SCAN+rVV10": [1.61, 1.62, -3.0, -0.3, 1.7], "optB88-vdW": [1.44, 1.47, -1.5, 1.0, 2.8], "RPBE": [1.38, 1.45, -1.2, 1.2, 3.0], "bonds_at_the_saddle": "Br–H 1.51 Å, H–O 1.94 Å", "log10_prefactor": 14.0}, {"step": "H* + O* → OH*", "times": "4", "rev-vdW-DF2": [1.12, 1.76, -4.9, -1.6, 0.7], "r²SCAN+rVV10": [1.17, 1.86, -5.9, -2.5, 0.0], "optB88-vdW": [1.12, 1.82, -5.4, -2.1, 0.3], "RPBE": [1.11, 1.74, -4.6, -1.4, 0.8], "bonds_at_the_saddle": "O–H 1.16 Å", "log10_prefactor": 13.9}]}, {"dose": "NH3", "sum": "4/3 NH3(g) → 2/3 N2(g) + 4 H*", "steps": [{"step": "NH3(g) → NH3*", "times": "4/3", "rev-vdW-DF2": [-1.12, 0.0, 5.3, 5.2, 5.2], "r²SCAN+rVV10": [-1.21, 0.0, 5.3, 5.2, 5.2], "optB88-vdW": [-1.12, 0.0, 5.3, 5.2, 5.2], "RPBE": [-0.67, 0.0, 5.3, 5.2, 5.2]}, {"step": "NH3* → NH2* + H*", "times": "4/3", "rev-vdW-DF2": [-0.83, 0.76, 5.8, 6.9, 7.7], "r²SCAN+rVV10": [-0.9, 0.78, 5.7, 6.8, 7.6], "optB88-vdW": [-0.82, 0.82, 5.2, 6.4, 7.3], "RPBE": [-0.65, 0.92, 4.1, 5.5, 6.5], "bonds_at_the_saddle": "N–H 1.33 Å", "log10_prefactor": 13.6}, {"step": "NH2* → NH* + H*", "times": "4/3", "rev-vdW-DF2": [-0.92, 0.52, 9.3, 10.0, 10.5], "r²SCAN+rVV10": [-1.03, 0.5, 9.5, 10.1, 10.6], "optB88-vdW": [-0.89, 0.59, 8.5, 9.3, 9.9], "RPBE": [-0.81, 0.62, 8.2, 9.1, 9.7], "bonds_at_the_saddle": "N–H 1.27 Å", "log10_prefactor": 14.5}, {"step": "NH* → H* + N*", "times": "4/3", "rev-vdW-DF2": [-0.2, 1.16, 2.6, 4.5, 5.9], "r²SCAN+rVV10": [-0.25, 1.21, 2.1, 4.1, 5.5], "optB88-vdW": [-0.2, 1.22, 2.0, 4.0, 5.4], "RPBE": [-0.2, 1.19, 2.4, 4.3, 5.7], "bonds_at_the_saddle": "N–H 1.30 Å", "log10_prefactor": 14.8}, {"step": "2 N* → N2*", "times": "2/3", "rev-vdW-DF2": [1.97, 2.59, -13.7, -8.9, -5.6], "r²SCAN+rVV10": [2.1, 2.78, -15.8, -10.7, -7.0], "optB88-vdW": [2.07, 2.63, -14.1, -9.3, -5.8], "RPBE": [2.01, 2.6, -13.8, -9.0, -5.6], "bonds_at_the_saddle": "N–N 1.82 Å", "log10_prefactor": 13.8}, {"step": "N2* → N2(g)", "times": "2/3", "rev-vdW-DF2": [1.61, 1.61, -0.6, 2.4, 4.4], "r²SCAN+rVV10": [1.8, 1.8, -2.6, 0.7, 3.0], "optB88-vdW": [1.5, 1.5, 0.6, 3.3, 5.2], "RPBE": [0.78, 0.78, 8.3, 9.7, 10.6], "log10_prefactor": 16.5}]}]}, "competing_reactions": {"fastest_steps_of_each_reactant_and_ligand": {"MoBr4*": [{"step": "MoBr4* → MoBr2* + 2 Br*, with no saddle by assumption", "values": "as above"}, {"step": "MoBr4* → MoBr* + 3 Br*", "note": "Its top isn't a converged saddle, but is held where a learned potential's was. In DFT further bonds parted beyond its top. No minimum was found for MoBr3*, whose pieces stand for it.", "rev-vdW-DF2": [-0.85, 0.0, 12.1, 12.1, 12.1], "r²SCAN+rVV10": [-0.84, 0.0, 12.2, 12.1, 12.1], "optB88-vdW": [-0.86, 0.0, 12.1, 12.1, 12.1], "RPBE": [-1.09, 0.0, 12.1, 12.1, 12.1], "log10_prefactor": 12.1}, {"step": "MoBr4* → MoBr4(g)", "rev-vdW-DF2": [6.38, 6.38, -49.0, -37.4, -29.2], "r²SCAN+rVV10": [6.63, 6.63, -51.6, -39.5, -31.0], "optB88-vdW": [6.23, 6.23, -47.4, -36.1, -28.1], "RPBE": [4.08, 4.08, -24.5, -17.1, -12.0], "log10_prefactor": 18.7}], "O2*": [{"step": "O2* → 2 O*", "rev-vdW-DF2": [-6.85, 0.08, 11.6, 11.7, 11.8], "r²SCAN+rVV10": [-7.38, 0.05, 11.9, 12.0, 12.1], "optB88-vdW": [-6.89, 0.08, 11.6, 11.8, 11.9], "RPBE": [-6.29, 0.14, 11.0, 11.2, 11.4], "bonds_at_the_saddle": "O–O 1.30 Å", "log10_prefactor": 12.4}, {"step": "O2* → O2(g)", "rev-vdW-DF2": [1.65, 1.65, -1.2, 1.7, 3.7], "r²SCAN+rVV10": [1.42, 1.42, 1.2, 3.7, 5.4], "optB88-vdW": [1.7, 1.7, -1.8, 1.2, 3.3], "RPBE": [1.24, 1.24, 3.1, 5.3, 6.8], "log10_prefactor": 16.2}], "NH3*": [{"step": "NH3* + N* → NH2* + NH*", "rev-vdW-DF2": [-0.63, 0.58, 7.3, 8.1, 8.7], "r²SCAN+rVV10": [-0.65, 0.62, 7.0, 7.8, 8.4], "optB88-vdW": [-0.62, 0.6, 7.1, 7.9, 8.5], "RPBE": [-0.45, 0.7, 6.1, 7.1, 7.8], "bonds_at_the_saddle": "N–H 1.22 Å, N–H 1.45 Å", "log10_prefactor": 13.2}, {"step": "NH3* → NH2* + H*", "values": "as above"}, {"step": "NH3* → NH3(g)", "rev-vdW-DF2": [1.12, 1.12, 4.3, 6.2, 7.5], "r²SCAN+rVV10": [1.21, 1.21, 3.3, 5.4, 6.8], "optB88-vdW": [1.12, 1.12, 4.3, 6.2, 7.4], "RPBE": [0.67, 0.67, 9.1, 10.2, 10.8], "log10_prefactor": 16.0}]}, "the_precursor_alone": {"about": "One dose and purge of the precursor on the clean face at 400 °C, in rev-vdW-DF2's simulation.", "gases_given_off_less_taken_up_per_nm2": {"MoBr4(g)": -1.8, "Br2(g)": 0.088}, "left_on_each_nm2": {"Br*": 7.2}, "one_of_its_routes": "MoBr4(g) → Mo(s) + 4 Br*", "steps": [{"step": "MoBr4(g) → MoBr4*", "values": "as above"}, {"step": "MoBr4* → MoBr2* + 2 Br*, with no saddle by assumption", "values": "as above"}, {"step": "MoBr2* → MoBr* + Br*", "values": "as above"}, {"step": "MoBr* → Mo* + Br*", "values": "as above"}, {"step": "Mo* → Mo(s)", "values": "as above"}]}, "by_thermodynamics": {"about": "Each reactant's most favourable overall reaction by itself or with the film, whatever its rate, among the calculated solids and this network's gases, by rev-vdW-DF2's free energy at 300 °C.", "MoBr4": {"reaction": "Mo(s) + MoBr4(g) → 2 MoBr2(s)", "electronic energy, and free energy at 200, 300 and 400 °C with each gas at 1 bar, in eV": {"rev-vdW-DF2": [-2.62, -1.41, -1.17, -0.94], "r²SCAN+rVV10": [-2.61, -1.39, -1.16, -0.92], "optB88-vdW": [-2.76, -1.55, -1.31, -1.08], "RPBE": [-1.09, 0.12, 0.36, 0.59]}, "agreement": "The functionals disagree on the sign at 300 °C, where they differ by up to 1.67 eV, or 167% of its mean size."}, "O2": {"reaction": "Mo(s) + O2(g) → MoO2(s)", "electronic energy, and free energy at 200, 300 and 400 °C with each gas at 1 bar, in eV": {"rev-vdW-DF2": [-6.27, -5.32, -5.13, -4.94], "r²SCAN+rVV10": [-6.48, -5.53, -5.34, -5.15], "optB88-vdW": [-6.56, -5.61, -5.42, -5.23], "RPBE": [-5.19, -4.23, -4.04, -3.86]}, "agreement": "The functionals agree on the sign at 300 °C, where they differ by up to 1.38 eV, or 28% of its mean size."}, "NH3": {"reaction": "2 Mo(s) + NH3(g) → Mo2N(s) + 3/2 H2(g)", "electronic energy, and free energy at 200, 300 and 400 °C with each gas at 1 bar, in eV": {"rev-vdW-DF2": [-0.29, -0.78, -0.82, -0.86], "r²SCAN+rVV10": [-0.12, -0.61, -0.64, -0.69], "optB88-vdW": [-0.35, -0.84, -0.88, -0.92], "RPBE": [0.37, -0.12, -0.16, -0.2]}, "agreement": "The functionals agree on the sign at 300 °C, where they differ by up to 0.72 eV, or 115% of its mean size."}}, "decomposition_in_the_gas": {"method": "Single points in Gaussian bases in our DFT code, on PBE0-D3(BJ) structures, for the single steps that a search with the learned potential OrbMol-v2 found likeliest. Saddles have transition-state theory's rates, and bonds that break without one a ceiling, from rejoining at every collision. The rates are for 10 Pa of the vapour in 100 Pa of N2, and are forward ones alone, so less is lost where the products rejoin. Surfaces, chains and routes of several steps aren't counted, and can be far faster. Against 5 measured rates of silanes' and aluminium alkyls' eliminations at high pressure, the rates were off by a mean factor of 18.1 in ωB97M-V, 19.8 in PBE0-D3(BJ) and 86.0 in r²SCAN-D4. As free-energy barriers, in ωB97M-V, 8 differences between them of over 0.2 eV (0.68 on average) were 29% off, and 100% had the right sign. So ωB97M-V missed our pass mark (tenfold, with differences under 50% off and 85% right in sign). No transition metal's rate was checked, nor the slowing at low pressure. These rates aren't in the simulation.", "MoBr4": {"fastest_at_400_°C": "MoBr4 → MoBr3 + Br", "log10 of a ceiling on the calculated channels' forward rate per second at 200, 300 and 400 °C": {"ωB97M-V": [-12.1, -7.7, -4.7], "PBE0-D3(BJ)": [-14.4, -9.6, -6.3], "r²SCAN-D4": [-16.7, -11.4, -7.8], "ωB97M(2)": [-14.8, -9.8, -6.5], "CCSD(T)": [-13.7, -9.0, -5.8]}}, "O2": {"fastest_at_400_°C": "O2 → 2 O", "log10 of a ceiling on the calculated channels' forward rate per second at 200, 300 and 400 °C": {"ωB97M-V": [-48.3, -38.7, -32.0], "PBE0-D3(BJ)": [-49.1, -39.4, -32.5], "r²SCAN-D4": [-51.4, -41.2, -34.1], "ωB97M(2)": [-47.9, -38.4, -31.7], "CCSD(T)": [-45.8, -36.6, -30.2]}}, "NH3": {"fastest_at_400_°C": "NH3 → NH2 + H", "log10 of a ceiling on the calculated channels' forward rate per second at 200, 300 and 400 °C": {"ωB97M-V": [-38.2, -29.6, -23.6], "PBE0-D3(BJ)": [-36.8, -28.6, -22.7], "r²SCAN-D4": [-36.3, -28.1, -22.3], "ωB97M(2)": [-38.4, -29.8, -23.8], "CCSD(T)": [-37.9, -29.4, -23.5]}}}}, "simulated_growth": {"about": "Simulated every 25 °C. Growth is the metal's atoms a nm² in the last cycle, and counts from 0.15. It's unlimited, as in chemical vapour deposition, if it's over 30 or if a dose of the precursor by itself still deposits over a quarter as much after 200 to 1,900 s of it, on the shared steps, which lack any traps or routes that this cycle's add. That deposit may then still be changing, by tenfold or more. What one reactant deposits otherwise is named at about that share, and etching is a net loss of the metal. Such rates assume an endless supply of gas. Self-limited growth needn't be saturated, since the cycle may clear the residues that stop a reactant by itself. A window is where growth is self-limited, the metal's share of the deposit is within 9 at.% of the film's, the precursor doesn't go on depositing with its residues, and no foreign solid is named. One is named only if it's favoured at the end of every dose (in unlimited growth, of the precursor's), among the elements and the incomplete set of compounds, nearly all binary, that were calculated. The face also has to hold over one atom a nm² of each of its foreign elements, even if only in whole ligands, so a solid may be favoured within a window too. Of several, the one that gains most for each of its atoms is named, though another may be more stable. All four functionals put every checked deposition from a halide, a carbonyl or RuO4 too far uphill, by about half of its enthalpy's mean size, so a lack of growth, or etching, may be false even where they agree.", "doubt": "Up to 400 °C the film is etched as MoOBr3 in only some functionals (375 to 400 °C in RPBE), so that may be their error. Near or below the simulated amounts of O*, DFT's layers rebuild the face or react, so their saturation is unsure, and a real face may go on reacting.", "rev-vdW-DF2": {"outcomes": {"50 to 575 °C": "no growth of Mo, with solid MoO2 favoured", "600 to 650 °C": "unlimited growth"}, "°C": [100, 150, 200, 250, 300, 350, 400], "Mo in a cycle": [0, 0, 0, 0, 0, 0, 0], "Mo from the precursor alone": [0, 0, 0, 0, 0, 0.02, 0.054], "at_400_°C_where_the_cycles_give_no_growth": {"left_on_each_nm2": {"O*": 15, "N*": 8.7}}}, "r²SCAN+rVV10": {"outcomes": {"50 to 600 °C": "no growth of Mo, with solid MoO2 favoured", "625 to 650 °C": "unlimited growth"}, "°C": [100, 150, 200, 250, 300, 350, 400], "Mo in a cycle": [0, 0, 0, 0, 0, 0, 0], "Mo from the precursor alone": [0, 0, 0, 0, 0, 0, 0], "at_400_°C_where_the_cycles_give_no_growth": {"left_on_each_nm2": {"O*": 15, "N*": 10}}}, "optB88-vdW": {"outcomes": {"50 to 650 °C": "no growth of Mo, with solid MoO2 favoured"}, "°C": [100, 150, 200, 250, 300, 350, 400], "Mo in a cycle": [0, 0, 0, 0, 0, 0, 0], "Mo from the precursor alone": [0, 0, 0, 0, 0, 0.0088, 0.022], "at_400_°C_where_the_cycles_give_no_growth": {"left_on_each_nm2": {"O*": 16, "N*": 8.1}}}, "RPBE": {"outcomes": {"50 to 275 °C": "no growth of Mo, with solid Mo4O11 favoured", "300 to 350 °C": "no growth of Mo", "375 to 650 °C": "etching"}, "°C": [100, 150, 200, 250, 300, 350, 400], "Mo in a cycle": [0, 0, 0, 0, -0.0086, -0.023, -0.53], "Mo from the precursor alone": [0, 0, 0, 0, 0, -0.1, -1.0], "at_350_°C_where_the_cycles_give_no_growth": {"left_on_each_nm2": {"O*": 14, "N*": 8.0}}}, "rev-vdW-DF2, if every adsorbate crowds every other": {"50 to 575 °C": "no growth of Mo, with solid MoO2 favoured", "600 to 650 °C": "unlimited growth"}, "rev-vdW-DF2, if a metal atom can join or leave the film with one halogen, as at a kink": {"50 to 575 °C": "no growth of Mo, with solid MoO2 favoured", "600 to 650 °C": "unlimited growth"}}, "one_simulated_cycle": {"about": "Cycle 3 of rev-vdW-DF2's simulation at 400 °C, on each nm². Only the largest amounts are given.", "doses": [{"dose": "MoBr4", "gases_given_off_less_taken_up": {"N2(g)": 0.18, "MoBr4(g)": -0.091, "MoOBr4(g)": 0.091}, "left_after_its_purge": {"O*": 15, "N*": 8.3}}, {"dose": "O2", "gases_given_off_less_taken_up": {"N2(g)": 0.12, "O2(g)": -0.089}, "left_after_its_purge": {"O*": 15, "N*": 8.1}}, {"dose": "NH3", "gases_given_off_less_taken_up": {"H2(g)": 2.7, "NH3(g)": -1.8, "N2(g)": 0.61, "O2(g)": 0.04}, "left_after_its_purge": {"O*": 15, "N*": 8.7}}]}, "simulated_window_up_to_400_°C": {"rev-vdW-DF2": "none", "r²SCAN+rVV10": "none", "optB88-vdW": "none", "RPBE": "none", "agreement": "No functional has one.", "rev-vdW-DF2, if every adsorbate crowds every other": "none", "rev-vdW-DF2, if the steps whose tops weren't found have no barrier": "none", "rev-vdW-DF2, if a metal atom can join or leave the film with one halogen, as at a kink": "none"}}